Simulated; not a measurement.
{"title": "Later ligand exchange, on amorphous InGaZnO₄ with 6.9 OH per nm²: first WF₆ binds at O–H and loses F as HF; and in this step the grafted group loses F as HF to another O–H", "sort": "later ligand exchange", "process": "Steps of this sort occur in a precursor's half-cycle of atomic layer deposition. These molecules and this surface are one of many combinations that were calculated for comparison, and need not be a working process.", "equation": "O–H* + O–WF₅* → (O)₂WF₄* + HF", "notation": "A star marks what is bound to the surface. The atoms before a grafted atom count the surface's hydrogens that its ligands have taken, and it may be bonded to more.", "surface": "amorphous InGaZnO₄ with 6.9 OH per nm², carrying the product of O–H* + WF₆ → O–WF₅* + HF. Its W atom is bonded to one O and one OH of the face's own", "molecules": ["WF₆, tungsten hexafluoride", "HF, hydrogen fluoride"], "series": [{"series": "on several surfaces: first WF₆ binds at X–H and loses F as HF; and in this step the grafted group loses F as HF to another X–H", "what_changes": "the surface", "here": "amorphous InGaZnO₄ with 6.9 OH per nm²"}, {"series": "on amorphous InGaZnO₄ with 6.9 OH per nm²: first MF₆ binds at O–H and loses F as HF; and in this step the grafted group loses F as HF to another O–H", "what_changes": "the central atom M", "here": "W"}, {"series": "on amorphous InGaZnO₄ with 6.9 OH per nm²: WF₆ loses one F after another, the first as it arrives from the gas", "what_changes": "the number of ligands already lost", "here": 1}], "method": {"slab": "The slab was cut from a glass that the learned potential PET-MAD-S 1.6 quenched from the melt, and that r²SCAN+rVV10 relaxed to zero stress. Its lower part is held, and carries three split water molecules. That potential placed the water, and annealed the slab, and r²SCAN+rVV10 then chose among several forms. This is one patch of 1.2 nm² of one glass, whose sites differ from each other and from other patches'. For this record DFT relaxed all but the 49 held atoms of the slab's 110 (Ga₁₂In₁₂WZn₁₂H₁₃O₅₅F₅), in a periodic cell of 10.83 by 10.76 Å at 88° (1.16 nm²) that is 27.5 Å high.", "dft": "Plane-wave PAW DFT in our DFT code, with a cutoff of 570 eV (around which the plane waves fade out), the Γ point alone, Gaussian smearing of 0.01 eV and a dipole correction. Each gas is one molecule in a box, at the same cutoff. Structures were converged on r²SCAN+rVV10's own forces, to 0.03 eV/Å unless a doubt says otherwise, by our optimiser, in which a learned potential only chooses the next point. Each energy is then a single point with a search for lower electronic states, magnetic ones included. The values in HSE06-D3(BJ), rev-vdW-DF2, RPBE and ωB97M-V are such single points on r²SCAN+rVV10's structures, and not those methods' own minima or saddles. RPBE has no dispersion term, so can put a state that dispersion binds, as it does a large adsorbed molecule, far too high. The values on a finer k-mesh are single points on the same structures. VASP 6.6.1 repeated r²SCAN+rVV10's single points, with its own PAW datasets and a cutoff of 600 eV.", "search": "Paths were searched with the potential PET-MAD (PET-MAD-S 1.6, learned from r²SCAN without spin), with D3(BJ) added. From 30 choices of reacting atoms it relaxed 202 poses with the bonds half made, tried to climb from 32 of them to saddles, and drove the bonds from 20 other starts, and found 18 paths, repeats included. The choices were of these sorts: at an OH bonded to one Ga and one W, with that group's own hydrogen; at an OH bonded to two Zn, with that group's own hydrogen; at an OH bonded to one Ga and one In, with that group's own hydrogen; at an OH bonded to one Ga and one In, with the proton of a neighbour, an OH bonded to two Zn; at an OH bonded to one Ga and one In, with the proton of a neighbour, an OH bonded to one Ga and one In; at an OH bonded to two Zn, with the proton of a neighbour, an OH bonded to one Ga and one In; at an O atom bonded to three Ga, with the proton of a neighbour, an OH bonded to one Ga and one In. A second learned potential made 176 further searches for saddles. 4 of the lowest paths were then tried in DFT. The record gives one that runs downhill from the gas if there is one, and otherwise the lowest, preferring those without side reactions. Each saddle has a negative curvature in DFT, and was followed down on both sides. A lower path, or another reaction altogether, may exist.", "zero_point_terms": "They are harmonic, from the vibrations of 5 atoms at and around the reacting bonds, with all the others held. Each is for r²SCAN+rVV10's own states, and needn't suit a method whose value is between others.", "warnings": "The optimiser's points go through the program's interface for dynamics, which can warn of a trajectory's energy whenever the search jumps to an unrelated structure. A real change of electronic state at a given structure shows against its single point, and is then listed as a doubt."}, "known_errors": ["This sort of step missed our check against measurements. Against 4 measured apparent activation energies, of silanes with silica's OH and of water with Al–CH₃, with zero-point terms added, r²SCAN+rVV10 was off by 0.27 eV on average (31% of their mean size), and too low in 2. On the same structures the error was 0.26 eV (30%) in HSE06-D3(BJ), 0.28 eV (33%) in rev-vdW-DF2, 0.48 eV (56%) in RPBE. Of 5 differences over 0.3 eV between those cases, r²SCAN+rVV10 had the right sign in 3, and was off by 0.45 eV (55%) on average. One reference was measured in supercritical CO₂, and one is our slope through two measured rates. No barrier of a metal precursor, or on a nitride, was checked. As a rough test of energies, one molecule's ligand exchanges in r²SCAN+rVV10 released this share of a whole cycle's measured heat, which includes the film's condensation: 72% for Al₂O₃.", "In 97 random steps of this kind, searched with one potential, a second search with twice the tries found a path more than 0.1 eV lower, or one with no barrier, in 16, where barriers averaged 0.9 eV. Three slower ones hadn't ended, and neither search can find a mechanism that wasn't among its routes.", "On our structures, mostly of non-metals, VASP's single points repeated 133 of r²SCAN+rVV10's barriers to 0.008 eV on average (1% of their mean size), and 159 reaction energies to 0.012 eV (1%). A finer k-mesh moved such values by under 0.01 eV on average (under 1%), and by 0.17 eV at most.", "Energies are electronic ones, extrapolated to no smearing, with no zero-point, thermal or entropy terms and no spin–orbit coupling. They hold for this slab and coverage, and the slab's size wasn't varied for this case."], "reacting_bonds": {"site_and_mechanism": "at an OH bonded to one Ga and one W, with that group's own hydrogen", "bonds_to_form": ["H101–F108"], "bonds_to_break": ["O66–H101"], "bonds_free_to_break_or_stay": ["W105–F108"]}, "outcome": "One saddle was found on the path.", "values": [{"quantity": "barrier", "definition": "The energy of the saddle less that of the surface before the step.", "eV": {"r²SCAN+rVV10": 0.91, "HSE06-D3(BJ)": 0.91, "rev-vdW-DF2": 0.81, "RPBE": 0.7, "ωB97M-V": 1.0, "r²SCAN+rVV10 on a finer k-mesh": 0.91, "r²SCAN+rVV10 in VASP": 0.91}, "agreement": "The slab's 4 methods with dispersion span 0.19 eV, or 21% of r²SCAN+rVV10's value.", "zero_point_term_to_add_eV": {"r²SCAN+rVV10": -0.11}}, {"quantity": "reverse barrier", "definition": "The energy of the saddle less that of the path's end.", "eV": {"r²SCAN+rVV10": 0.69, "HSE06-D3(BJ)": 0.88, "rev-vdW-DF2": 0.81, "RPBE": 1.25, "ωB97M-V": 0.79, "r²SCAN+rVV10 on a finer k-mesh": 0.69, "r²SCAN+rVV10 in VASP": 0.7}, "agreement": "The slab's 4 methods with dispersion span 0.19 eV, or 28% of r²SCAN+rVV10's value.", "zero_point_term_to_add_eV": {"r²SCAN+rVV10": -0.05}}, {"quantity": "reaction energy", "definition": "The energy of the products apart less that of the surface before the step. It's negative where the step releases energy. The surface after was relaxed from this path's end, and may not be in its lowest form.", "eV": {"r²SCAN+rVV10": 0.54, "HSE06-D3(BJ)": 0.21, "rev-vdW-DF2": 0.24, "RPBE": -0.44, "ωB97M-V": 0.42, "r²SCAN+rVV10 on a finer k-mesh": 0.54, "r²SCAN+rVV10 in VASP": 0.53}, "agreement": "The slab's 4 methods with dispersion agree on the sign, and span 0.33 eV, or 61% of r²SCAN+rVV10's value. RPBE, without dispersion, has the opposite sign to r²SCAN+rVV10.", "zero_point_term_to_add_eV": {"r²SCAN+rVV10": -0.13}}, {"quantity": "reaction energy before anything leaves", "definition": "The energy of the path's end less that of the surface before the step.", "eV": {"r²SCAN+rVV10": 0.22, "HSE06-D3(BJ)": 0.04, "rev-vdW-DF2": 0.0, "RPBE": -0.56, "ωB97M-V": 0.21, "r²SCAN+rVV10 on a finer k-mesh": 0.22, "r²SCAN+rVV10 in VASP": 0.21}, "agreement": "The slab's 4 methods with dispersion span 0.22 eV, or 100% of r²SCAN+rVV10's value. RPBE, without dispersion, has the opposite sign to r²SCAN+rVV10.", "zero_point_term_to_add_eV": {"r²SCAN+rVV10": -0.06}}, {"quantity": "desorption energy of what leaves", "definition": "The energy of the products apart less that of the path's end. It includes the surface's relaxation afterwards, and no barrier to it was searched for.", "eV": {"r²SCAN+rVV10": 0.32, "HSE06-D3(BJ)": 0.18, "rev-vdW-DF2": 0.25, "RPBE": 0.12, "ωB97M-V": 0.21, "r²SCAN+rVV10 on a finer k-mesh": 0.31, "r²SCAN+rVV10 in VASP": 0.32}, "agreement": "The slab's 4 methods with dispersion agree on the sign, and span 0.14 eV, or 44% of r²SCAN+rVV10's value. RPBE, without dispersion, has the same sign as r²SCAN+rVV10.", "zero_point_term_to_add_eV": {"r²SCAN+rVV10": -0.07}}], "rate_constants": {"about": "log₁₀ of rates in s⁻¹ over one saddle at one site, by harmonic transition-state theory. Each takes its method's energies, and r²SCAN+rVV10's quantum vibrations of the atoms that the zero-point terms cover, with those under 50 cm⁻¹ raised to that. The spread is that of the methods with dispersion. It isn't the whole error, since tunnelling, other paths, anharmonic motion and the other atoms' entropy are left out. None is given where a barrier is too low for the theory, or from a molecule that the method binds by under 3kT. They haven't been checked against measurements, and aren't rates of growth or etching.", "tables": [{"of": "From the surface before the step over the saddle.", "rates": [{"celsius": 100, "log10_per_second": {"r²SCAN+rVV10": 2.0, "HSE06-D3(BJ)": 2.0, "rev-vdW-DF2": 3.4, "RPBE": 4.9, "ωB97M-V": 0.8}, "spread_in_decades": 2.6}, {"celsius": 200, "log10_per_second": {"r²SCAN+rVV10": 4.4, "HSE06-D3(BJ)": 4.3, "rev-vdW-DF2": 5.4, "RPBE": 6.6, "ωB97M-V": 3.4}, "spread_in_decades": 2.0}, {"celsius": 300, "log10_per_second": {"r²SCAN+rVV10": 5.9, "HSE06-D3(BJ)": 5.8, "rev-vdW-DF2": 6.7, "RPBE": 7.7, "ωB97M-V": 5.1}, "spread_in_decades": 1.6}, {"celsius": 400, "log10_per_second": {"r²SCAN+rVV10": 6.9, "HSE06-D3(BJ)": 6.9, "rev-vdW-DF2": 7.7, "RPBE": 8.5, "ωB97M-V": 6.3}, "spread_in_decades": 1.4}]}, {"of": "Backwards from the path's end over the saddle. The molecule can desorb instead, so this doesn't rank gases by how readily they react.", "rates": [{"celsius": 100, "log10_per_second": {"r²SCAN+rVV10": 3.6, "HSE06-D3(BJ)": 1.1, "rev-vdW-DF2": 1.9, "RPBE": null, "ωB97M-V": 2.2}, "spread_in_decades": 2.5}, {"celsius": 200, "log10_per_second": {"r²SCAN+rVV10": 5.4, "HSE06-D3(BJ)": null, "rev-vdW-DF2": 4.1, "RPBE": null, "ωB97M-V": 4.3}}, {"celsius": 300, "log10_per_second": {"r²SCAN+rVV10": 6.6, "HSE06-D3(BJ)": null, "rev-vdW-DF2": 5.5, "RPBE": null, "ωB97M-V": 5.7}}, {"celsius": 400, "log10_per_second": {"r²SCAN+rVV10": 7.5, "HSE06-D3(BJ)": null, "rev-vdW-DF2": 6.5, "RPBE": null, "ωB97M-V": null}}]}]}, "notes": ["A separate search over sites and conformers found no product of this equation alone that lies more than 0.05 eV below this path's.", "HSE06-D3(BJ)'s values are less sure, since the program warned of the path's end and the surface after the step (dispersion reference change)."], "states": {"about": "All of these are r²SCAN+rVV10's, unless a key names another method. An atom's number is its place in the cell, and a bonded neighbour is any atom within about 1.3 times the sum of the covalent radii, which at a saddle can be a mere contact. Energies count from the surface before the step, with any arriving gas far away. An imaginary wavenumber is from DFT's curvature along a direction that the optimiser's model gave, so its size is a lower limit. Stiff vibrations are the harmonic ones above 1300 cm⁻¹, of the atoms around the reacting bonds alone. A slab's gap and edges are those of the whole thin slab at its k-points, surface states and underside included, so they aren't the material's own. Where a molecule has no bound empty level, its LUMO is a state of its box. The dipole is the whole cell's, and is positive where its positive end is on top.", "in_order": [{"state": "the surface before the step", "is": "a minimum", "energy_eV": 0.0, "lengths_Å": {"H101–F108": 4.08, "O66–H101": 0.97, "W105–F108": 1.89}, "stiff_vibrations_per_cm": [3678], "bonded_neighbours_Å": {"O66": "H101 0.97, Ga81 1.96, W105 2.05", "H101": "O66 0.97", "W105": "O97 1.79, O66 2.05, F107 1.85, F108 1.89, F106 1.91, F110 1.93, F109 2.11", "F108": "W105 1.89"}, "bader_charges_e": {"O66": -1.21, "H101": 0.63, "W105": 3.37, "F108": -0.63}, "gap_eV": {"r²SCAN+rVV10": 1.86, "HSE06-D3(BJ)": 3.01}, "band_edges_from_the_vacuum_eV": {"r²SCAN+rVV10": {"highest_filled": -6.5, "lowest_empty": -4.64}, "HSE06-D3(BJ)": {"highest_filled": -7.33, "lowest_empty": -4.33}}, "dipole_e_Å": -0.77}, {"state": "the path's start", "is": "a minimum", "energy_eV": 0.0, "lengths_Å": {"H101–F108": 2.16, "O66–H101": 0.97, "W105–F108": 1.93}}, {"state": "the saddle", "is": "a saddle", "energy_eV": 0.91, "lengths_Å": {"H101–F108": 1.05, "O66–H101": 1.35, "W105–F108": 2.37}, "angles_deg": {"O66–H101–F108": 138, "W105–F108–H101": 72}, "imaginary_wavenumber_per_cm": 282, "stiff_vibrations_per_cm": [2022], "bonded_neighbours_Å": {"O66": "W105 1.90, Ga81 1.94", "H101": "F108 1.05", "W105": "O97 1.79, O66 1.90, F106 1.84, F107 1.88, F110 1.91, F109 2.07, F108 2.37", "F108": "H101 1.05, W105 2.37"}, "bader_charges_e": {"O66": -1.15, "H101": 0.7, "W105": 3.3, "F108": -0.75}, "gap_eV": {"r²SCAN+rVV10": 1.86, "HSE06-D3(BJ)": 3.01}, "dipole_e_Å": -0.63}, {"state": "the path's end", "is": "a minimum", "energy_eV": 0.22, "lengths_Å": {"H101–F108": 0.98, "O66–H101": 1.5, "W105–F108": 3.65}, "stiff_vibrations_per_cm": [2912], "bonded_neighbours_Å": {"O66": "Ga81 1.84, W105 1.90", "H101": "F108 0.98", "W105": "O97 1.81, O66 1.90, F106 1.86, F107 1.87, F110 1.88, F109 1.89", "F108": "H101 0.98"}, "bader_charges_e": {"O66": -1.21, "H101": 0.73, "W105": 3.38, "F108": -0.79}, "gap_eV": {"r²SCAN+rVV10": 1.86, "HSE06-D3(BJ)": 3.01}, "dipole_e_Å": -0.88, "other_bonds_since_the_reactants": "Ga81–F109 parted"}, {"state": "the surface after the step", "is": "a minimum", "bonded_neighbours_Å": {"O66": "W105 1.82, Ga81 1.83", "W105": "O97 1.81, O66 1.82, F109 1.85, F107 1.90, F106 1.92, F110 1.93"}, "bader_charges_e": {"O66": -1.12, "W105": 3.35}, "gap_eV": {"r²SCAN+rVV10": 1.86, "HSE06-D3(BJ)": 3.02}, "band_edges_from_the_vacuum_eV": {"r²SCAN+rVV10": {"highest_filled": -6.28, "lowest_empty": -4.42}, "HSE06-D3(BJ)": {"highest_filled": -7.1, "lowest_empty": -4.09}}, "dipole_e_Å": -0.62, "other_bonds_since_the_reactants": "Ga81–F109 parted"}, {"state": "the leaving gas", "is": "a molecule of HF", "lengths_Å": {"H101–F108": 0.92}, "stiff_vibrations_per_cm": [4092], "bonded_neighbours_Å": {"H101": "F108 0.92", "F108": "H101 0.92"}, "bader_charges_e": {"H101": 0.72, "F108": -0.72}, "homo_lumo_gap_eV": {"r²SCAN+rVV10": 9.74, "HSE06-D3(BJ)": 10.74}}]}, "structures": {"about": "Positions in Å of the reacting groups and the atoms that hold them, with the vacuum along +z. The slab is periodic in its plane, so two bonded atoms may be printed a cell apart. The minima and saddles are r²SCAN+rVV10's.", "the path's start": "O66 6.56 5.92 16.12; Ga81 8.45 6.36 16.38; O97 6.03 8.47 16.98; H101 6.16 5.88 15.23; W105 5.47 6.87 17.58; F106 5.69 7.16 19.39; F107 3.79 7.57 18.08; F108 4.30 6.53 16.09; F109 7.51 6.56 18.06; F110 5.06 5.07 18.06", "the saddle": "O66 6.57 5.99 16.42; Ga81 8.46 6.38 16.41; O97 6.07 8.59 17.05; H101 5.45 6.14 15.68; W105 5.71 6.99 17.78; F106 5.90 7.28 19.59; F107 3.95 7.61 18.03; F108 4.49 6.55 15.80; F109 7.73 6.85 18.22; F110 4.87 5.31 18.16", "the path's end": "O66 7.00 6.43 17.44; Ga81 8.53 6.42 16.40; O97 6.37 9.05 17.13; H101 5.92 5.62 16.78; W105 6.34 7.86 18.49; F106 5.80 9.17 19.70; F107 4.57 7.39 18.12; F108 5.19 5.17 16.31; F109 8.12 8.26 18.94; F110 6.27 6.65 19.94"}, "run_times": ["search for the lowest product with the learned potential PET-MAD and D3(BJ), 2 runs (110 to 112 atoms): 614 to 835 s each on 16 vCPUs (AMD EPYC).", "first guesses at the step's saddles with the learned potential PET-MAD and D3(BJ), 2 runs (110 to 112 atoms): 347 to 549 s each on 16 vCPUs (AMD EPYC, Intel Xeon).", "relaxations with a learned potential, and not DFT, 2 runs (108 to 110 atoms): 26 to 50 s each on one shared H100.", "checks of the proposed structures with the learned potential PET-MAD and D3(BJ), 3 runs (110 to 112 atoms): 32 to 131 s each on 8 vCPUs (AMD EPYC, Intel Xeon).", "r²SCAN+rVV10 relaxation in our DFT code, with the learned potential PET-MAD choosing the steps, 9 runs (105 to 110 atoms): 42 to 405 s each on 16 vCPUs (AMD EPYC, Intel Xeon).", "r²SCAN+rVV10 single point in our DFT code, with a search for lower electronic states, 15 runs (105 to 110 atoms): 71 to 278 s each on 16 vCPUs (AMD EPYC, Intel Xeon, Intel Xeon 6975P-C, Intel Xeon Platinum 8488C).", "r²SCAN+rVV10 relaxation of a molecule in our DFT code, with the learned potential PET-MAD choosing the steps, 2 runs (2 to 7 atoms): 11 to 19 s each on 8 vCPUs (AMD EPYC).", "r²SCAN+rVV10 single point of a molecule in our DFT code, with a search for lower electronic states, 3 runs (2 to 7 atoms): 12 to 31 s each on 8 vCPUs (AMD EPYC, Intel Xeon).", "search for the step's paths with the learned potential PET-MAD and D3(BJ) (110 atoms): 6,309 s on 16 vCPUs (AMD EPYC).", "searches for saddles and their ends with a learned potential, and not DFT, 3 runs (110 atoms): 37 to 338 s each on one shared H100.", "r²SCAN+rVV10 search for saddles and their ends in our DFT code, with the learned potential PET-MAD choosing the steps (110 atoms): 952 s on 16 vCPUs (Intel Xeon).", "rev-vdW-DF2 single point of a molecule in our DFT code, with a search for lower electronic states (2 atoms): 20 s on 8 vCPUs (Intel Xeon).", "RPBE single point of a molecule in our DFT code, with a search for lower electronic states (2 atoms): 13 s on 8 vCPUs (Intel Xeon).", "HSE06-D3(BJ) single point of a molecule in our DFT code, with a search for lower electronic states (2 atoms): 23 s on 8 vCPUs (Intel Xeon).", "ωB97M-V single point of a molecule in our DFT code, with a search for lower electronic states (2 atoms): 64 s on 8 vCPUs (Intel Xeon).", "rev-vdW-DF2 single point in our DFT code, with a search for lower electronic states (110 atoms): 70 s on 16 vCPUs (Intel Xeon).", "RPBE single point in our DFT code, with a search for lower electronic states (110 atoms): 32 s on 16 vCPUs (AMD EPYC 9R45).", "HSE06-D3(BJ) single point in our DFT code, with a search for lower electronic states (110 atoms): 251 s on 16 vCPUs (Intel Xeon).", "ωB97M-V single point in our DFT code, with a search for lower electronic states (110 atoms): 1,612 s on 16 vCPUs (Intel Xeon).", "rev-vdW-DF2 single points on 3 structures in our DFT code, with a search for lower electronic states (110 atoms): 151 s on 16 vCPUs (AMD EPYC).", "RPBE single points on 3 structures in our DFT code, with a search for lower electronic states (110 atoms): 115 s on 16 vCPUs (AMD EPYC).", "HSE06-D3(BJ) single points on 3 structures in our DFT code, with a search for lower electronic states (110 atoms): 1,352 s on 16 vCPUs (Intel Xeon).", "ωB97M-V single points on 3 structures in our DFT code, with a search for lower electronic states (110 atoms): 3,197 s on 16 vCPUs (AMD EPYC).", "r²SCAN+rVV10 single points on 3 structures in our DFT code, with a search for lower electronic states (110 atoms): 676 s on 16 vCPUs (AMD EPYC).", "r²SCAN+rVV10 force constants by finite differences in our DFT code, 4 runs (108 to 110 atoms): 226 to 477 s each on 16 vCPUs (AMD EPYC, Intel Xeon, Intel Xeon 6975P-C).", "r²SCAN+rVV10 force constants by finite differences in our DFT code (2 atoms): 54 s on 8 vCPUs (Intel Xeon)."]}